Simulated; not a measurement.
{"formula": "Pd4SnSb12", "space_group": "Im-3", "property": "orbital make-up of the electronic states", "method": {"name": "r²SCAN+rVV10, with Löwdin's projections of the states", "program": "our DFT code", "known_error": "In our tests on 61 crystals, our DFT code and VASP agreed within 0.05 eV on a centre and 1 point on a share nine times in ten, but another choice of orbitals often changes a share by 10 to 60% of itself, and typically moves a centre by 0.1 eV, or by 0.3 for an early metal's d and 0.7 for a metal's p."}, "notes": ["Our DFT code projects the states on free atoms' orbitals, made orthogonal by Löwdin's method, and our own script averages over energy, so counts and shares are approximate.", "A shell's centre is the mean energy of the middle 80% of its filled states, over all its element's atoms, and its marks are the means around their 10% and 90% points. Its count includes its share of the bonds, so a formally empty shell has one too.", "Energies are from the Fermi level, and states are counted down to −12 eV, or −17 for Sn 5s, Sn 5p, Sb 5s and Sb 5p. A shell may have gaps between its marks, so its centre is a mean and needn't be a level. Weight in a distant band can pull a mark far out, and the centre too.", "Densities of states are of both spins, and are converged to about 5%, except beside narrow peaks and in dips. Those at the Fermi level are averaged over about 0.1 eV, so beside a steep edge they take in its tail.", "The rest of the states lies in shells that aren't named, such as most elements' outer s, or in no orbital, as between the atoms. Most metals' empty p shells aren't projected on, so their neighbours' counts and shares take in part of that weight.", "These states are calculated without spin–orbit coupling, which would split Sb 5p and Sn 5p."], "values": {"filled_shells": {"Pd 4d": {"electrons_per_atom": 9.2, "centre_eV": -4.18, "lower_mark_eV": -5.7, "upper_mark_eV": -2.7}, "Sn 5s": {"electrons_per_atom": 1.9, "centre_eV": -6.67, "lower_mark_eV": -8.7, "upper_mark_eV": -3.3}, "Sn 5p": {"electrons_per_atom": 2.1, "centre_eV": -2.72, "lower_mark_eV": -8.9, "upper_mark_eV": -0.3}, "Sb 5s": {"electrons_per_atom": 1.8, "centre_eV": -9.52, "lower_mark_eV": -11.9, "upper_mark_eV": -3.7}, "Sb 5p": {"electrons_per_atom": 3.2, "centre_eV": -3.51, "lower_mark_eV": -7.4, "upper_mark_eV": -1.1}}, "states_at_the_fermi_level_per_eV_per_atom": 0.47, "mean_states_per_eV_per_atom_in_ranges_from_the_fermi_level": {"−1.5 to 0 eV": 0.34, "−0.3 to 0 eV": 0.41, "0 to 0.3 eV": 0.59, "0 to 1.5 eV": 0.49}, "shares_at_the_fermi_level_percent": {"Sb 5p": 58, "Pd 4d": 16, "Sb 5s": 13, "Sn 5p": 10, "the rest": 4}, "states_at_the_fermi_level_per_eV_per_atom_of_its_element": {"Pd 4d": 0.31, "Sn 5s": 0.031, "Sn 5p": 0.76, "Sb 5s": 0.084, "Sb 5p": 0.38}}, "structure": {"cell": {"a": 9.491}, "sites": [["Pd", "8c", 0.25, 0.25, 0.25], ["Sn", "2a", 0, 0, 0], ["Sb", "24g", 0, 0.1523, 0.3408]], "relaxed_in": "r²SCAN+rVV10", "starting_structure": "a calculated one from the Alexandria database"}, "ground_state": {"method": "r²SCAN+rVV10", "program": "our DFT code", "energy_above_hull_meV_per_atom": 69, "magnetic_order": "none"}, "notes_on_the_results": {"notes": ["Within 1.5 eV of the Fermi level the density of states, per eV and atom and averaged over about 0.1 eV, is highest (0.65) at +0.30 eV. It stays above half of that from −0.62 to +1.23 eV. Within 1.5 eV of the Fermi level it is lowest (0.14) at −1.00 eV."]}, "run_times": {"this_property": ["Our DFT code, r²SCAN+rVV10 single point with density of states (17 atoms, 6×6×6 k-mesh, 10×10×10 k-mesh for the density of states): 31 s on 16 vCPUs (AMD EPYC)."]}}